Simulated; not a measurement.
{"formula": "Ba6Ni5O15", "space_group": "R32", "property": "orbital make-up of the electronic states", "method": {"name": "r²SCAN+U (U = 2.4 eV on Ni), with Löwdin's projections of the states", "program": "our DFT code", "known_error": "In our tests on eleven compounds of Cr to Ni, VASP's U, which acts on other orbitals than our DFT code's, gave the d states 1 to 9 points more of the valence edge, in one made the lowest empty state another band's, and moved the d states' centre up by up to 0.4 eV and the anion's p down by up to 0.6 in the five where those were compared, while another choice of orbitals often changes a share by 10 to 60% of itself."}, "notes": ["Our DFT code projects the states on free atoms' orbitals, made orthogonal by Löwdin's method, and our own script averages over energy, so counts and shares are approximate.", "A shell's centre is the mean energy of the middle 80% of its filled states, over all its element's atoms, and its marks are the means around their 10% and 90% points. Its count includes its share of the bonds, so a formally empty shell has one too.", "What a shell has below the lowest energy that is counted, as in the 2s bands of N, O and F, is left out, so its count can be short.", "Energies are from the valence-band top, and states are counted down to −12 eV, or −17 for Ba 5p. A shell may have gaps between its marks, so its centre is a mean and needn't be a level. Weight in a distant band can pull a mark far out, and the centre too.", "The U lowers the filled states of the shell that it acts on and raises the empty ones, so these figures depend on its size.", "The shares of the highest filled and the lowest empty state are means over any states that are degenerate with them. Those within 0.3 eV can differ, since a flatter band nearby can outweigh that state.", "The rest of the states lies in shells that aren't named, such as most elements' outer s, or in no orbital, as between the atoms. Most metals' empty p shells aren't projected on, so their neighbours' counts and shares take in part of that weight.", "The empty d shell of Ba is projected on for the shares, and not for the counts.", "The d shell of Ba is wide enough to take in part of the neighbours' states, so its weight in the filled states can be too high.", "These states are calculated without spin–orbit coupling, which would split Ba 5p.", "The remaining notes are on the crystal's structure and ground state.", "In our tests on oxides of divalent Mn or Ni, the gap in r²SCAN with a U was mostly too narrow, by up to 1.8 eV.", "r²SCAN+U can choose the wrong magnetic order, or give one to a crystal that really has none."], "caution": "The crystal's structure or ground state is in some doubt; see the notes after the results.", "values": {"filled_shells": {"Ba 5p": {"electrons_per_atom": 5.9, "centre_eV": -10.96, "lower_mark_eV": -11.4, "upper_mark_eV": -9.5}, "Ni 3d": {"electrons_per_atom": 8.0, "centre_eV": -3.74, "lower_mark_eV": -5.6, "upper_mark_eV": -1.3}, "O 2p": {"electrons_per_atom": 5.1, "centre_eV": -2.47, "lower_mark_eV": -5.2, "upper_mark_eV": -0.6}}, "shares_within_0.3_eV_of_the_valence_band_top_percent": {"O 2p": 70, "Ni 3d": 25, "Ba 5d": 2, "the rest": 2}, "shares_within_0.3_eV_of_the_conduction_band_bottom_percent": {"Ni 3d": 46, "O 2p": 45, "Ba 5d": 4, "the rest": 5}, "shares_of_the_highest_filled_state_percent": {"O 2p": 66, "Ni 3d": 30, "Ba 5d": 1, "the rest": 2}, "shares_of_the_lowest_empty_state_percent": {"Ni 3d": 46, "O 2p": 44, "Ba 5d": 7, "the rest": 4}, "other_spins_edge_below_the_valence_band_top_eV": 0.02, "other_spins_edge_above_the_conduction_band_bottom_eV": 0.0, "top_and_bottom_have_opposite_spins": true}, "structure": {"cell": {"a": 9.937, "c": 12.726}, "sites": [["Ba", "9d", 0.6487, 0, 0], ["Ba", "9e", 0.3356, 0, 0.5], ["Ni", "3a", 0, 0, 0], ["Ni", "6c", 0, 0, 0.2099], ["Ni", "6c", 0, 0, 0.4049], ["O", "9e", 0.8564, 0, 0.5], ["O", "18f", 0.0076, 0.1499, 0.6865], ["O", "18f", 0.014, 0.8596, 0.1239]], "relaxed_in": "r²SCAN+U (U = 2.4 eV on Ni)", "starting_structure": "a calculated one from the Materials Project"}, "ground_state": {"method": "r²SCAN+U", "program": "our DFT code", "energy_above_hull_meV_per_atom": 0, "magnetic_order": "ferromagnetic", "kind_of_order_is_decided_in_this_method": false}, "notes_on_the_results": {"notes": ["The highest energy at which Ba 5p holds most of the states is −10.51 eV, and the next band begins 3.75 eV above that.", "The remaining notes are on the crystal's structure and ground state.", "The magnetic order is undecided, since the lowest states are too close to rank with confidence. The spins lie 7.1 Å or more apart and hardly couple, so they would be paramagnetic at all but the lowest temperatures."]}, "run_times": {"this_property": ["Our DFT code, r²SCAN+U single point with density of states, 2 runs (26 atoms, 4×4×4 k-mesh, 8×8×8 k-mesh for the density of states, spin-polarised): 3.2 to 4.0 min each on 16 vCPUs.", "Of these, the runs added for the analysis of the shells used 63 vCPU-minutes.", "Of these, the runs added for the analysis of the band edges used 51 vCPU-minutes."]}}